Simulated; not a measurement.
{"title": "Electromigration barriers: the Al vacancy on Al(331)", "crystal": {"formula": "Al", "structure": "fcc", "space group": "Fm-3m (225)", "r²SCAN conventional cell's edges in Å, and its angles": [3.995, 3.995, 3.995, 90.0, 90.0, 90.0]}, "face": "An ideal cut, bare and relaxed, with no search for a reconstruction.", "method": "Plane-wave PAW DFT, in a periodic slab of 77 atoms, 9.1 Å thick, with its lowest layers held, about 15 Å of vacuum and a dipole correction, at the perfect crystal's lattice at 0 K, with no spin–orbit coupling or zero-point energy. The learned potential PET-MAD proposed the starting structures, and gives none of the values. Structures and vibrations are r²SCAN's, without spin, with 0.25 eV of Gaussian smearing and k-points about 0.26 Å⁻¹ apart. Energies are single points on an interpolated mesh that is twice as fine, extrapolated from 0.15 eV of smearing to none, each with a search for lower electronic and magnetic states at 0.27 Å⁻¹. PBEsol and RPBE take those structures, scaled to their own volumes of the crystal. The smooth cutoff's middle is 360 eV in r²SCAN and 360 eV in the others. The vibrations of the saddle of hop 2 and the saddle of hop 3 were run separately, in 3 minutes on an H100, and aren't among its listed runs.", "lab_check": "This method missed its lab check. The main method differed from 11 measured barriers of a metal's own adatom, on faces of Al, Cu, Ir, Rh and W, by 22% on average (9 too high), and gave no value for 1 more. Our limit for passing is 20%. Vacancies, formation energies and compounds' faces are unchecked.", "our_tests": "In r²SCAN, on pure metals, larger slabs moved 47 defects' easiest barriers on average by 5% of their mean size (0.29 eV at most, and 8 by over 10%), their formation energies by 10% (0.22 eV, and 22), and 39 activation energies by 4% (0.28 eV, and 7). Denser k-points moved barriers and activation energies by under 1% on average, and δD's prefactor by up to twofold. Compounds' faces weren't tested so. A search can miss a lower form or route. ", "about": "As this defect travels it carries 1 Al atom the other way. A migration barrier is the highest saddle of the lowest route found on which the defect advances without end, over the lowest form that has the same atoms, which needn't lie on that route. How much it carries depends on its number too, so the activation energy adds its formation energy, with atoms taken from or given to the bulk. δD is its number per area in equilibrium, with its vibrations' entropy, times its diffusion coefficient and an atom's volume, on a terrace with no steps or thermal expansion. Neither δD nor the activation energy is given where it forms for under 0.15 eV in this slab, since a face with so cheap a defect wouldn't stay as it was cut. Rates are from classical harmonic transition-state theory, with the forms in equilibrium with each other, and are poor for barriers under about 0.15 eV. All methods use r²SCAN's vibrations of all the free atoms, in which any mode under 0.8 THz counts as that, but for a saddle's unstable one. Diffusion is that of a walk on the listed hops. A hop with no prefactor of its own takes that of r²SCAN's limiting one, and a form with no vibrations of its own takes the entropy of r²SCAN's lowest. The walk's count of parallel paths can be threefold off. The temperatures stand for a working chip, an accelerated test and the hottest step in making its wiring, at zero pressure. The current's force isn't calculated here. Lengths are in Å, volumes in Å³, charges in e and moments in μB. Bader charges are rough, and are left out where the program found their basins unstable.", "search": {"about": "The potential tried hops of near atoms into an empty site, and of two in a chain where one alone fell back. The defect had to stay within about 5 Å across, with at most three further misplaced atoms or empty sites, and no deeper than 1.6 Å. That width left out its displaced neighbours. A second search, from another seed, went on from the first. It sought no saddle over 7 eV. r²SCAN screened the likely hops by single points, and refined the lowest routes by climbing-image elastic bands.", "on the potential": {"forms": 2, "elastic bands": 13}, "in r²SCAN": {"single points": 8, "relaxations": 2, "elastic bands": 5}}, "formation energy of its lowest form, eV": {"r²SCAN": 0.2, "PBEsol": 0.17, "RPBE": 0.11, "spread": "0.09 eV, or 56% of their mean size"}, "supercell": [[9.8868, 6.1565, 0.0], [-9.8868, 6.1565, 0.0], [0.0, 0.0, 24.0]], "top layers of the clean face, in r²SCAN": {"Al": {}}, "forms, with energies over each method's lowest": [{"form": 1, "energy, eV": {"r²SCAN": 0.0, "PBEsol": 0.0, "RPBE": 0.0}, "in r²SCAN": {"parts": [{"part": "Al vacancy", "site's depth under the top": 0.0, "neighbours": {"Al": "2 at 2.69, 3 at 2.76, 2 at 2.94"}, "neighbours in the perfect cell": {"Al": "2 at 2.76, 1 at 2.79, 2 at 2.81, 2 at 2.82"}}], "structure": {"elements, in order": "Al76", "positions": [[4.2372, 4.2124, 6.5], [-4.2372, 8.1007, 7.4165], [5.6496, 5.8325, 8.333], [4.2372, 3.5643, 9.2495], [-4.2372, 7.4526, 10.166], [-2.8248, 10.3689, 6.5], [-1.4124, 8.1007, 7.4165], [8.4744, 5.8325, 8.333], [-2.8248, 9.7208, 9.2495], [-1.4124, 7.4526, 10.166], [0.0, 10.3689, 6.5], [1.4124, 8.1007, 7.4165], [-8.4744, 5.8325, 8.333], [0.0, 9.7208, 9.2495], [1.4124, 7.4526, 10.166], [1.4124, 4.2124, 6.5], [2.8248, 1.9442, 7.4165], [2.8248, 5.8325, 8.333], [1.4124, 3.5643, 9.2495], [-7.062, 7.4526, 10.166], [2.8248, 10.3689, 6.5], [4.2372, 8.1007, 7.4165], [-5.6496, 5.8325, 8.333], [2.8248, 9.7208, 9.2495], [4.2372, 7.4526, 10.166], [-4.2372, 4.2124, 6.5], [-2.8248, 1.9442, 7.4165], [-2.8248, 5.8325, 8.333], [-4.2372, 3.5643, 9.2495], [7.062, 7.4526, 10.166], [-1.4124, 4.2124, 6.5], [0.0, 1.9442, 7.4165], [0.0, 5.8325, 8.333], [-1.4124, 3.5643, 9.2495], [0.0, 1.2961, 10.166], [5.6402, 5.154, 11.0976], [4.2366, 2.8892, 12.0135], [-4.2105, 6.7636, 12.8799], [5.6265, 4.4803, 13.9301], [-5.652, 8.3431, 14.7399], [-1.4232, 11.3205, 11.0886], [-2.8186, 9.0468, 11.9916], [-1.3805, 6.7718, 12.8736], [-1.4353, 10.6765, 13.8814], [-2.7915, 8.4393, 14.6928], [-4.123, 6.2236, 15.5931], [1.4142, 11.3115, 11.0942], [0.0195, 9.0666, 12.0114], [1.4227, 6.7595, 12.9037], [1.4103, 10.721, 13.9882], [0.0147, 8.4566, 14.7126], [-1.3695, 6.2423, 15.5725], [2.8249, 5.1634, 11.0952], [1.4132, 2.8892, 12.0137], [-7.0622, 6.7246, 12.9283], [2.8253, 4.4859, 13.9472], [1.4149, 2.1862, 14.7395], [-0.1129, 0.068, 15.5933], [-5.6518, 5.1548, 11.0945], [2.8248, 9.0488, 12.0102], [4.2268, 6.7592, 12.9036], [-5.6468, 4.5652, 13.9896], [2.8247, 8.4606, 14.7336], [1.4221, 6.2403, 15.6104], [-2.8138, 5.1639, 11.0884], [-4.2572, 2.9102, 12.0115], [7.03, 6.7716, 12.8735], [-2.8006, 4.5197, 13.8811], [5.6349, 8.4562, 14.7122], [4.2284, 6.2401, 15.6102], [0.0096, 5.1541, 11.0977], [-1.4186, 2.8903, 11.9914], [-0.027, 0.6071, 12.88], [0.0242, 4.4802, 13.9303], [-1.4457, 2.2827, 14.6926], [7.0202, 6.2424, 15.5729]]}}}, {"form": 2, "energy, eV": {"r²SCAN": 0.35, "PBEsol": 0.4, "RPBE": 0.36}, "in r²SCAN": {"parts": [{"part": "Al vacancy", "site's depth under the top": 0.9}]}}], "hops, with energies likewise": [{"hop": 1, "from form": 1, "to form": 2, "moves": ["Al goes 2.63 Å, from Al's site to Al's site"], "saddle, eV": {"r²SCAN": 0.63, "PBEsol": 0.62, "RPBE": 0.57}, "r²SCAN Vineyard prefactor from form 1, THz": 15.0}, {"hop": 2, "from form": 1, "to form": 1, "moves": ["Al goes 3.05 Å, from Al's site to Al's site"], "saddle, eV": {"r²SCAN": 0.74, "PBEsol": 0.64, "RPBE": 0.61}, "r²SCAN Vineyard prefactor from form 1, THz": 9.1}, {"hop": 3, "from form": 2, "to form": 1, "moves": ["Al goes 3.99 Å, from Al's site to Al's site"], "saddle, eV": {"r²SCAN": 1.35, "PBEsol": 1.32, "RPBE": 1.2}, "r²SCAN Vineyard prefactor from form 1, THz": 100.0}, {"hop": 4, "from form": 2, "to form": 1, "moves": ["Al goes 4.89 Å, from Al's site to Al's site"], "saddle, eV": {"r²SCAN": 1.34, "PBEsol": 1.37, "RPBE": 1.19}, "r²SCAN Vineyard prefactor from form 1, THz": 53.0}], "directions": {"along [-110]": {"the hops in one period of r²SCAN's route, each in some orientation and sense": [1, 1], "limiting hop": {"r²SCAN": 1, "PBEsol": 1, "RPBE": 1}, "migration barrier, eV": {"r²SCAN": 0.63, "PBEsol": 0.62, "RPBE": 0.57, "spread": "0.06 eV, or 10% of their mean size"}, "rates": {"r²SCAN unstable mode, i THz": 2.6, "r²SCAN Vineyard prefactor from form 1, in the fixed cell, THz": 15.0, "log10 of the passages over one such saddle each way, per second, over the number of defects in the lowest form": {"100 °C": {"r²SCAN": 4.6, "PBEsol": 4.8, "RPBE": 5.5, "spread": 0.9}, "300 °C": {"r²SCAN": 7.6, "PBEsol": 7.7, "RPBE": 8.2, "spread": 0.6}, "400 °C": {"r²SCAN": 8.4, "PBEsol": 8.5, "RPBE": 8.9, "spread": 0.5}}}, "log10 of the defect's own diffusion coefficient at 300 °C, in cm²/s": {"r²SCAN": -7.7, "PBEsol": -7.4, "RPBE": -7.1}, "limiting saddle, in r²SCAN": {"moving atoms": [{"element": "Al", "off the straight line": 0.23, "neighbours": {"Al": "1 at 2.56, 1 at 2.62, 1 at 2.66, 1 at 2.87, 1 at 3.04"}}], "structure": {"elements, in order": "Al76", "positions": [[4.2372, 4.2124, 6.5], [-4.2372, 8.1007, 7.4165], [5.6496, 5.8325, 8.333], [4.2372, 3.5643, 9.2495], [-4.2372, 7.4526, 10.166], [-2.8248, 10.3689, 6.5], [-1.4124, 8.1007, 7.4165], [8.4744, 5.8325, 8.333], [-2.8248, 9.7208, 9.2495], [-1.4124, 7.4526, 10.166], [0.0, 10.3689, 6.5], [1.4124, 8.1007, 7.4165], [-8.4744, 5.8325, 8.333], [0.0, 9.7208, 9.2495], [1.4124, 7.4526, 10.166], [1.4124, 4.2124, 6.5], [2.8248, 1.9442, 7.4165], [2.8248, 5.8325, 8.333], [1.4124, 3.5643, 9.2495], [-7.062, 7.4526, 10.166], [2.8248, 10.3689, 6.5], [4.2372, 8.1007, 7.4165], [-5.6496, 5.8325, 8.333], [2.8248, 9.7208, 9.2495], [4.2372, 7.4526, 10.166], [-4.2372, 4.2124, 6.5], [-2.8248, 1.9442, 7.4165], [-2.8248, 5.8325, 8.333], [-4.2372, 3.5643, 9.2495], [7.062, 7.4526, 10.166], [-1.4124, 4.2124, 6.5], [0.0, 1.9442, 7.4165], [0.0, 5.8325, 8.333], [-1.4124, 3.5643, 9.2495], [0.0, 1.2961, 10.166], [5.6427, 5.1523, 11.0819], [4.2389, 2.8756, 12.0522], [-4.2491, 6.8015, 12.9881], [5.644, 4.4748, 13.9022], [-6.2373, 7.0878, 15.2671], [-1.4183, 11.3111, 11.093], [-2.8259, 9.0259, 12.0019], [-1.3785, 6.7682, 12.8988], [-1.4168, 10.6712, 13.8719], [-2.7435, 8.441, 14.7186], [-3.883, 6.1849, 15.6995], [1.4044, 11.3003, 11.0874], [0.0268, 9.0625, 12.0113], [1.4326, 6.7592, 12.9066], [1.44, 10.751, 14.0372], [0.0562, 8.4747, 14.7173], [-1.2334, 6.236, 15.6181], [2.823, 5.157, 11.0894], [1.4131, 2.8912, 12.011], [-7.0964, 6.7389, 12.8181], [2.8551, 4.4599, 13.9215], [1.3724, 2.2032, 14.7486], [-0.1267, 0.0473, 15.6248], [-5.6315, 5.1529, 11.095], [2.8266, 9.0709, 12.0207], [4.2328, 6.7828, 12.8899], [-5.6328, 4.5839, 14.0], [2.8588, 8.4752, 14.7339], [1.4937, 6.2321, 15.6024], [-2.8262, 5.1837, 11.1138], [-4.2415, 2.9075, 12.0162], [7.032, 6.7602, 12.8855], [-2.7868, 4.5185, 13.8943], [5.6484, 8.4643, 14.7211], [4.255, 6.2207, 15.584], [0.0023, 5.1563, 11.1015], [-1.4088, 2.8916, 11.9903], [-0.0303, 0.598, 12.8908], [0.04, 4.4841, 13.9263], [-1.4352, 2.2798, 14.7054], [7.0188, 6.2255, 15.5781]]}}}, "across [-110]": {"the hops in one period of r²SCAN's route, each in some orientation and sense": [4, 1], "limiting hop": {"r²SCAN": 4, "PBEsol": 3, "RPBE": 4}, "migration barrier, eV": {"r²SCAN": 1.34, "PBEsol": 1.32, "RPBE": 1.19, "spread": "0.15 eV, or 12% of their mean size"}, "rates": {"r²SCAN unstable mode, i THz": 2.0, "r²SCAN Vineyard prefactor from form 1, in the fixed cell, THz": 53.0, "prefactor in a method with another limiting hop or lowest form, from r²SCAN's vibrations of those, as used, THz": {"PBEsol": 100.0}, "log10 of the passages over one such saddle each way, per second, over the number of defects in the lowest form": {"100 °C": {"r²SCAN": -4.4, "PBEsol": -3.9, "RPBE": -2.3, "spread": 2.1}, "300 °C": {"r²SCAN": 1.9, "PBEsol": 2.4, "RPBE": 3.3, "spread": 1.4}, "400 °C": {"r²SCAN": 3.7, "PBEsol": 4.1, "RPBE": 4.8, "spread": 1.1}}}, "log10 of the defect's own diffusion coefficient at 300 °C, in cm²/s": {"r²SCAN": -11.9, "PBEsol": -11.9, "RPBE": -10.6}, "limiting saddle, in r²SCAN": {"moving atoms": [{"element": "Al", "off the straight line": 1.23, "neighbours": {"Al": "2 at 2.68, 1 at 2.70"}}], "structure": {"elements, in order": "Al76", "positions": [[4.2372, 4.2124, 6.5], [-4.2372, 8.1007, 7.4165], [5.6496, 5.8325, 8.333], [4.2372, 3.5643, 9.2495], [-4.2372, 7.4526, 10.166], [-2.8248, 10.3689, 6.5], [-1.4124, 8.1007, 7.4165], [8.4744, 5.8325, 8.333], [-2.8248, 9.7208, 9.2495], [-1.4124, 7.4526, 10.166], [0.0, 10.3689, 6.5], [1.4124, 8.1007, 7.4165], [-8.4744, 5.8325, 8.333], [0.0, 9.7208, 9.2495], [1.4124, 7.4526, 10.166], [1.4124, 4.2124, 6.5], [2.8248, 1.9442, 7.4165], [2.8248, 5.8325, 8.333], [1.4124, 3.5643, 9.2495], [-7.062, 7.4526, 10.166], [2.8248, 10.3689, 6.5], [4.2372, 8.1007, 7.4165], [-5.6496, 5.8325, 8.333], [2.8248, 9.7208, 9.2495], [4.2372, 7.4526, 10.166], [-4.2372, 4.2124, 6.5], [-2.8248, 1.9442, 7.4165], [-2.8248, 5.8325, 8.333], [-4.2372, 3.5643, 9.2495], [7.062, 7.4526, 10.166], [-1.4124, 4.2124, 6.5], [0.0, 1.9442, 7.4165], [0.0, 5.8325, 8.333], [-1.4124, 3.5643, 9.2495], [0.0, 1.2961, 10.166], [5.6712, 5.1598, 11.068], [4.2443, 2.8717, 12.0093], [-4.2757, 6.7799, 12.8841], [5.6689, 4.4656, 13.8628], [-7.0372, 6.2744, 15.5876], [-1.3942, 11.3082, 11.1077], [-2.816, 9.0295, 11.9793], [-1.4215, 6.7345, 12.8887], [-1.3774, 10.6137, 13.9376], [-2.837, 8.3972, 14.6685], [-4.2631, 6.2704, 15.5437], [1.4237, 11.3279, 11.1098], [0.01, 9.0427, 12.0118], [1.4107, 6.7273, 12.9137], [1.4415, 10.6422, 13.9795], [0.0127, 8.3249, 14.7459], [-1.4744, 6.1742, 15.6182], [2.8257, 5.161, 11.0392], [1.3973, 2.8716, 12.017], [-7.0613, 6.7973, 12.9331], [2.861, 4.5166, 13.7364], [1.4453, 2.3074, 14.8006], [-0.0002, 0.0482, 15.6237], [-5.6603, 5.1521, 11.0961], [2.8274, 9.0388, 12.021], [4.2664, 6.7586, 12.8735], [-5.6509, 4.4602, 13.9345], [2.8402, 8.3222, 14.7395], [2.693, 4.0812, 16.3772], [-2.8349, 5.1641, 11.105], [-4.2215, 2.8913, 12.01], [7.0821, 6.7407, 12.8904], [-2.8435, 4.5007, 13.9281], [5.6702, 8.402, 14.7325], [4.3001, 6.1021, 15.5988], [-0.0043, 5.1436, 11.0885], [-1.3993, 2.8976, 12.0149], [0.0043, 0.5921, 12.9111], [0.035, 4.5468, 14.0092], [-1.3803, 2.2762, 14.7259], [7.0817, 6.1989, 15.5754]]}}}}, "repeated in a wider and thicker slab of 135 sites, with no vibrations": {"formation energy, eV": {"r²SCAN": 0.16, "PBEsol": 0.13, "RPBE": 0.08}, "migration barrier, eV": {"along [-110]": {"r²SCAN": 0.56, "PBEsol": 0.54, "RPBE": 0.48}, "across [-110]": {"r²SCAN": 1.14, "PBEsol": 1.12, "RPBE": 0.98}}}, "for reference, copper's vacancy on (111), calculated alike": {"migration barrier, eV": {"r²SCAN": 0.74, "PBEsol": 0.75, "RPBE": 0.63}, "activation energy, with its formation, eV": {"r²SCAN": 1.61, "PBEsol": 1.68, "RPBE": 1.35}}, "run_times": ["r²SCAN relaxation of the crystal, and its stresses in each functional, in the DFT code (1 atoms): 11 s on 16 vCPUs (AMD EPYC).", "r²SCAN relaxation of the clean face in the DFT code, 2 runs (11 to 15 atoms): 8 to 12 s each on 16 vCPUs (AMD EPYC).", "r²SCAN relaxation, 7 runs (76 to 135 atoms): 7 to 10 s each on one H100.", "r²SCAN single point, with a search for lower electronic states, in the DFT code, 17 runs (76 to 135 atoms): 11 to 22 s each on one H100.", "PBEsol single point, with a search for lower electronic states, in the DFT code, 17 runs (76 to 135 atoms): 10 to 21 s each on one H100.", "RPBE single point, with a search for lower electronic states, in the DFT code, 17 runs (76 to 135 atoms): 10 to 20 s each on one H100.", "r²SCAN vibrations in the DFT code (77 atoms): 29 s on one H100.", "search for forms and paths on a learned potential, 3 runs (76 to 134 atoms): 155 to 192 s each on 16 vCPUs (AMD EPYC, Intel Xeon).", "r²SCAN single points on proposed structures in the DFT code, 4 runs (76 to 134 atoms): 13 to 22 s each on one H100.", "r²SCAN climbing-image elastic band in the DFT code, 12 runs (76 to 134 atoms): 13 to 31 s each on one H100.", "r²SCAN vibrations, for some of the atoms, in the DFT code, 8 runs (76 atoms): 36 to 43 s each on one H100."]}